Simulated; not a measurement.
{"formula": "K3Ca2PtO6", "space_group": "C2/m", "property": "Bader charges", "method": {"name": "r²SCAN, with Bader's analysis of the density", "program": "our DFT code", "known_error": "In our tests on over 100 crystals, our DFT code's and VASP's mean charges of an element differed by 0.01 e in the median, and by about 0.3 e at most, in perchlorates, where our DFT code's match a calculation with all the electrons."}, "notes": ["A Bader charge is not an oxidation state: in a salt it's usually smaller, and in an alloy it also counts how the atoms share the space.", "Our own script averages the atoms' charges, and gives any maximum of the density on a bond between two like atoms of a non-metal or metalloid to those atoms.", "Electrons between the atoms, as in an electride, count as an atom's unless the density has a maximum there.", "The values leave out spin–orbit coupling.", "The remaining notes are on the crystal's structure and ground state.", "The ground state's two gaps alone don't show whether spin–orbit coupling has inverted the bands.", "Without a U, r²SCAN can turn an insulating oxide or halide with moments into a metal.", "The magnetic orders were compared without spin–orbit coupling, which is strong on Pt, and can change which is lowest.", "r²SCAN can give a metal moments that are too large, or that the real one lacks, and can choose the wrong order."], "caution": "The crystal's structure or ground state is in some doubt; see the notes after the results.", "values": {"mean_charges_e": {"K": 0.81, "Ca": 1.55, "Pt": 1.67, "O": -1.2}, "mean_basin_volumes_Å3": {"K": 17.8, "Ca": 11.7, "Pt": 12.7, "O": 14.5}}, "structure": {"cell": {"a": 5.822, "b": 10.021, "c": 6.373, "beta": 107.99}, "sites": [["K", "2a", 0, 0, 0], ["K", "4g", 0, 0.3314, 0], ["Ca", "4h", 0, 0.166, 0.5], ["Pt", "2d", 0, 0.5, 0.5], ["O", "4i", 0.2684, 0, 0.6885], ["O", "8j", 0.2083, 0.3541, 0.686]], "relaxed_in": "r²SCAN", "starting_structure": "a calculated one from the Alexandria database"}, "ground_state": {"method": "r²SCAN", "program": "our DFT code", "energy_above_hull_meV_per_atom": 17, "magnetic_order": "ferromagnetic", "kind_of_order_is_decided_in_this_method": false}, "notes_on_the_results": {"notes": ["The remaining notes are on the crystal's structure and ground state.", "The magnetic order is undecided, since the lowest states are too close to rank with confidence.", "The ground state's Fermi level lies about 0.2 eV below a gap of about 2.4 eV, with 1 hole between them for every 12 atoms.", "Spin–orbit coupling takes the ground state's largest spin moment from 0.34 to 0.14 μB."]}, "run_times": {"this_property": ["Our DFT code, r²SCAN single point with Bader charges (12 atoms, 720 k-points, spin-polarised): 1.9 min on 16 vCPUs (Intel Xeon)."]}}